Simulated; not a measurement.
{"series": "on several surfaces: Si₃H₈ binds at X–H and loses SiH₃ as SiH₄", "what_changes": "the surface", "about": "These values are gathered from the members' own records, and the series may have further members that aren't given here. A pair of members is compared in the methods that have both. The methods disagree on it if two put it in opposite orders, each by more than any stated margin, and it's otherwise too close to tell if one is within that margin. Signs are counted likewise. A percentage is null where the mean size is within the margin. Agreement between methods doesn't show that they're right.", "quantities": [{"quantity": "the barrier from the lowest earlier minimum on the surface to the saddle, in eV", "methods_and_checks": [{"for": ["Si(100)-(2×1), with one H on each dimer atom"], "about": "Plane-wave PAW DFT on slabs in VASP 6.6.1, with no zero-point terms. A learned potential proposed the structures, r²SCAN+rVV10 converged them, and any other method is a single point on those. This sort of step hasn't been checked against measurements. Where 17 of our saddles' energies from the gas were set against experiments, mostly for small molecules on silicon and metals, r²SCAN+rVV10 was off by 0.38 eV on average (70% of their mean size), and too low in 16. On the same structures the error was 0.30 eV (55%) in rev-vdW-DF2, 0.28 eV (51%) in RPBE. These checks, and any counts of repeated searches, are from calculations in our DFT code, another code. On our DFT code's structures for 81 cases, VASP's barriers and energies differed from that code's by a mean 0.016 eV in r²SCAN+rVV10 (1.4% of their mean size), by 0.009 eV or less in HSE06-D3(BJ) and RPBE (under 1%), and by 0.031 eV in rev-vdW-DF2 (3%). In the 38 quickest of 64 cases that were repeated whole, r²SCAN+rVV10's values differed by a median 0.013 eV (1%). But three of those searches ended with another path or site, and had values up to fourfold, or 1.5 eV, apart. RPBE has no dispersion term, so can put a state that dispersion binds, as it does a large adsorbed molecule, far too high. The methods' agreement is therefore also counted without it. A value “on a cluster” is a hybrid's on the slab, corrected to the named method on a cluster that is cut from it, and so isn't independent of that hybrid's."}, {"for": ["amorphous SiO₂ with 4.1 OH per nm²", "α-cristobalite SiO₂(101) with 4.9 single silanols per nm²", "β-Si₃N₄(0001) with 6.0 NH₂ and 6.0 NH per nm²"], "about": "Plane-wave PAW DFT on slabs in VASP 6.6.1, with no zero-point terms. A learned potential proposed the structures, r²SCAN+rVV10 converged them, and any other method is a single point on those. This sort of step missed our check against measurements. Against 4 measured apparent activation energies, of silanes with silica's OH and of water with Al–CH₃, with zero-point terms added, r²SCAN+rVV10 was off by 0.27 eV on average (31% of their mean size), and too low in 2. On the same structures the error was 0.26 eV (30%) in HSE06-D3(BJ), 0.28 eV (33%) in rev-vdW-DF2, 0.48 eV (56%) in RPBE. Of 5 differences over 0.3 eV between those cases, r²SCAN+rVV10 had the right sign in 3, and was off by 0.45 eV (55%) on average. One reference was measured in supercritical CO₂, and one is our slope through two measured rates. No barrier of a metal precursor, or on a nitride, was checked. As a rough test of energies, one molecule's ligand exchanges in r²SCAN+rVV10 released this share of a whole cycle's measured heat, which includes the film's condensation: 72% for Al₂O₃. These checks, and any counts of repeated searches, are from calculations in our DFT code, another code. On our DFT code's structures for 81 cases, VASP's barriers and energies differed from that code's by a mean 0.016 eV in r²SCAN+rVV10 (1.4% of their mean size), by 0.009 eV or less in HSE06-D3(BJ) and RPBE (under 1%), and by 0.031 eV in rev-vdW-DF2 (3%). In the 38 quickest of 64 cases that were repeated whole, r²SCAN+rVV10's values differed by a median 0.013 eV (1%). But three of those searches ended with another path or site, and had values up to fourfold, or 1.5 eV, apart. RPBE has no dispersion term, so can put a state that dispersion binds, as it does a large adsorbed molecule, far too high. The methods' agreement is therefore also counted without it. A value “on a cluster” is a hybrid's on the slab, corrected to the named method on a cluster that is cut from it, and so isn't independent of that hybrid's."}, {"for": ["hydroxylated monoclinic HfO₂(-111), with 2.3 terminal OH and 2.3 bridging OH per nm²", "hydroxylated α-Al₂O₃(0001), with 15.3 bridging OH per nm²"], "about": "Plane-wave PAW DFT on slabs in VASP 6.6.1, with no zero-point terms. A learned potential proposed the structures, r²SCAN+rVV10 converged them, and any other method is a single point on those. This sort of step missed our check against measurements. Against 4 measured apparent activation energies, of silanes with silica's OH and of water with Al–CH₃, with zero-point terms added, r²SCAN+rVV10 was off by 0.27 eV on average (31% of their mean size), and too low in 2. On the same structures the error was 0.26 eV (30%) in HSE06-D3(BJ), 0.28 eV (33%) in rev-vdW-DF2, 0.48 eV (56%) in RPBE. Of 5 differences over 0.3 eV between those cases, r²SCAN+rVV10 had the right sign in 3, and was off by 0.45 eV (55%) on average. One reference was measured in supercritical CO₂, and one is our slope through two measured rates. No barrier of a metal precursor, or on a nitride, was checked. As a rough test of energies, one molecule's ligand exchanges in r²SCAN+rVV10 released this share of a whole cycle's measured heat, which includes the film's condensation: 72% for Al₂O₃. These checks, and any counts of repeated searches, are from calculations in our DFT code, another code. On our DFT code's structures for 81 cases, VASP's barriers and energies differed from that code's by a mean 0.016 eV in r²SCAN+rVV10 (1.4% of their mean size), by 0.009 eV or less in HSE06-D3(BJ) and RPBE (under 1%), and by 0.031 eV in rev-vdW-DF2 (3%). In the 38 quickest of 64 cases that were repeated whole, r²SCAN+rVV10's values differed by a median 0.013 eV (1%). But three of those searches ended with another path or site, and had values up to fourfold, or 1.5 eV, apart. RPBE has no dispersion term, so can put a state that dispersion binds, as it does a large adsorbed molecule, far too high. The methods' agreement is therefore also counted without it."}], "members": [{"member": "Si(100)-(2×1), with one H on each dimer atom", "r²SCAN+rVV10": 2.24, "CCSD(T) on a cluster": 2.61, "HSE06-D3(BJ)": 2.24, "rev-vdW-DF2": 2.14, "RPBE": 2.32, "ωB97M-V on a cluster": 2.55}, {"member": "amorphous SiO₂ with 4.1 OH per nm²", "note": "It lies at whichever site of one amorphous patch its own search chose, so a difference from another member can be that of their sites.", "r²SCAN+rVV10": 1.86, "CCSD(T) on a cluster": 2.1, "HSE06-D3(BJ)": 1.94, "rev-vdW-DF2": 1.81, "RPBE": 1.7, "ωB97M-V on a cluster": 2.0}, {"member": "hydroxylated monoclinic HfO₂(-111), with 2.3 terminal OH and 2.3 bridging OH per nm²", "r²SCAN+rVV10": 0.91, "HSE06-D3(BJ)": 0.87, "rev-vdW-DF2": 0.9, "RPBE": 0.97}, {"member": "hydroxylated α-Al₂O₃(0001), with 15.3 bridging OH per nm²", "r²SCAN+rVV10": 1.53, "HSE06-D3(BJ)": 1.49, "rev-vdW-DF2": 1.46, "RPBE": 1.94}, {"member": "α-cristobalite SiO₂(101) with 4.9 single silanols per nm²", "r²SCAN+rVV10": 1.8, "CCSD(T) on a cluster": 1.94, "HSE06-D3(BJ)": 1.79, "rev-vdW-DF2": 1.73, "RPBE": 1.66, "ωB97M-V on a cluster": 1.84}, {"member": "β-Si₃N₄(0001) with 6.0 NH₂ and 6.0 NH per nm²", "note": "Only a part of the step has a saddle."}], "agreement": {"margin": 0.03, "all methods but CCSD(T) on a cluster and RPBE and ωB97M-V on a cluster": {"on_each_member's_sign": {"agree": 5, "disagree": 0}, "on_each_pair's_order": {"agree": 10, "disagree": 0}}, "all methods": {"on_each_member's_sign": {"agree": 5, "disagree": 0}, "on_each_pair's_order": {"agree": 8, "disagree": 2}}, "HSE06-D3(BJ) against r²SCAN+rVV10": {"on_each_member's_sign": {"agree": 5, "disagree": 0}, "on_each_pair's_order": {"agree": 10, "disagree": 0}, "mean_difference": -0.002, "mean_absolute_difference_as_percent_of_the_mean_size": 2.0, "mean_absolute_difference_in_changes_between_members_as_percent_of_their_mean_size": 9.4}, "rev-vdW-DF2 against r²SCAN+rVV10": {"on_each_member's_sign": {"agree": 5, "disagree": 0}, "on_each_pair's_order": {"agree": 10, "disagree": 0}, "mean_difference": -0.06, "mean_absolute_difference_as_percent_of_the_mean_size": 3.6, "mean_absolute_difference_in_changes_between_members_as_percent_of_their_mean_size": 6.7}, "RPBE against r²SCAN+rVV10": {"on_each_member's_sign": {"agree": 5, "disagree": 0}, "on_each_pair's_order": {"agree": 8, "disagree": 2}, "mean_difference": 0.05, "mean_absolute_difference_as_percent_of_the_mean_size": 10.2, "mean_absolute_difference_in_changes_between_members_as_percent_of_their_mean_size": 45.5}, "CCSD(T) on a cluster against r²SCAN+rVV10": {"on_each_member's_sign": {"agree": 3, "disagree": 0}, "on_each_pair's_order": {"agree": 3, "disagree": 0}, "mean_difference": 0.25, "mean_absolute_difference_as_percent_of_the_mean_size": 12.7, "mean_absolute_difference_in_changes_between_members_as_percent_of_their_mean_size": 52.3}, "ωB97M-V on a cluster against r²SCAN+rVV10": {"on_each_member's_sign": {"agree": 3, "disagree": 0}, "on_each_pair's_order": {"agree": 3, "disagree": 0}, "mean_difference": 0.163, "mean_absolute_difference_as_percent_of_the_mean_size": 8.3, "mean_absolute_difference_in_changes_between_members_as_percent_of_their_mean_size": 61.4}}}, {"quantity": "the largest rise on the whole way from the reactants to the products, any desorption included, in eV", "methods_and_checks": [{"for": ["Si(100)-(2×1), with one H on each dimer atom"], "about": "Plane-wave PAW DFT on slabs in VASP 6.6.1, with no zero-point terms. A learned potential proposed the structures, r²SCAN+rVV10 converged them, and any other method is a single point on those. This sort of step hasn't been checked against measurements. Where 17 of our saddles' energies from the gas were set against experiments, mostly for small molecules on silicon and metals, r²SCAN+rVV10 was off by 0.38 eV on average (70% of their mean size), and too low in 16. On the same structures the error was 0.30 eV (55%) in rev-vdW-DF2, 0.28 eV (51%) in RPBE. These checks, and any counts of repeated searches, are from calculations in our DFT code, another code. On our DFT code's structures for 81 cases, VASP's barriers and energies differed from that code's by a mean 0.016 eV in r²SCAN+rVV10 (1.4% of their mean size), by 0.009 eV or less in HSE06-D3(BJ) and RPBE (under 1%), and by 0.031 eV in rev-vdW-DF2 (3%). In the 38 quickest of 64 cases that were repeated whole, r²SCAN+rVV10's values differed by a median 0.013 eV (1%). But three of those searches ended with another path or site, and had values up to fourfold, or 1.5 eV, apart. RPBE has no dispersion term, so can put a state that dispersion binds, as it does a large adsorbed molecule, far too high. The methods' agreement is therefore also counted without it. A value “on a cluster” is a hybrid's on the slab, corrected to the named method on a cluster that is cut from it, and so isn't independent of that hybrid's."}, {"for": ["amorphous SiO₂ with 4.1 OH per nm²", "α-cristobalite SiO₂(101) with 4.9 single silanols per nm²", "β-Si₃N₄(0001) with 6.0 NH₂ and 6.0 NH per nm²"], "about": "Plane-wave PAW DFT on slabs in VASP 6.6.1, with no zero-point terms. A learned potential proposed the structures, r²SCAN+rVV10 converged them, and any other method is a single point on those. This sort of step missed our check against measurements. Against 4 measured apparent activation energies, of silanes with silica's OH and of water with Al–CH₃, with zero-point terms added, r²SCAN+rVV10 was off by 0.27 eV on average (31% of their mean size), and too low in 2. On the same structures the error was 0.26 eV (30%) in HSE06-D3(BJ), 0.28 eV (33%) in rev-vdW-DF2, 0.48 eV (56%) in RPBE. Of 5 differences over 0.3 eV between those cases, r²SCAN+rVV10 had the right sign in 3, and was off by 0.45 eV (55%) on average. One reference was measured in supercritical CO₂, and one is our slope through two measured rates. No barrier of a metal precursor, or on a nitride, was checked. As a rough test of energies, one molecule's ligand exchanges in r²SCAN+rVV10 released this share of a whole cycle's measured heat, which includes the film's condensation: 72% for Al₂O₃. These checks, and any counts of repeated searches, are from calculations in our DFT code, another code. On our DFT code's structures for 81 cases, VASP's barriers and energies differed from that code's by a mean 0.016 eV in r²SCAN+rVV10 (1.4% of their mean size), by 0.009 eV or less in HSE06-D3(BJ) and RPBE (under 1%), and by 0.031 eV in rev-vdW-DF2 (3%). In the 38 quickest of 64 cases that were repeated whole, r²SCAN+rVV10's values differed by a median 0.013 eV (1%). But three of those searches ended with another path or site, and had values up to fourfold, or 1.5 eV, apart. RPBE has no dispersion term, so can put a state that dispersion binds, as it does a large adsorbed molecule, far too high. The methods' agreement is therefore also counted without it. A value “on a cluster” is a hybrid's on the slab, corrected to the named method on a cluster that is cut from it, and so isn't independent of that hybrid's."}, {"for": ["hydroxylated monoclinic HfO₂(-111), with 2.3 terminal OH and 2.3 bridging OH per nm²", "hydroxylated α-Al₂O₃(0001), with 15.3 bridging OH per nm²"], "about": "Plane-wave PAW DFT on slabs in VASP 6.6.1, with no zero-point terms. A learned potential proposed the structures, r²SCAN+rVV10 converged them, and any other method is a single point on those. This sort of step missed our check against measurements. Against 4 measured apparent activation energies, of silanes with silica's OH and of water with Al–CH₃, with zero-point terms added, r²SCAN+rVV10 was off by 0.27 eV on average (31% of their mean size), and too low in 2. On the same structures the error was 0.26 eV (30%) in HSE06-D3(BJ), 0.28 eV (33%) in rev-vdW-DF2, 0.48 eV (56%) in RPBE. Of 5 differences over 0.3 eV between those cases, r²SCAN+rVV10 had the right sign in 3, and was off by 0.45 eV (55%) on average. One reference was measured in supercritical CO₂, and one is our slope through two measured rates. No barrier of a metal precursor, or on a nitride, was checked. As a rough test of energies, one molecule's ligand exchanges in r²SCAN+rVV10 released this share of a whole cycle's measured heat, which includes the film's condensation: 72% for Al₂O₃. These checks, and any counts of repeated searches, are from calculations in our DFT code, another code. On our DFT code's structures for 81 cases, VASP's barriers and energies differed from that code's by a mean 0.016 eV in r²SCAN+rVV10 (1.4% of their mean size), by 0.009 eV or less in HSE06-D3(BJ) and RPBE (under 1%), and by 0.031 eV in rev-vdW-DF2 (3%). In the 38 quickest of 64 cases that were repeated whole, r²SCAN+rVV10's values differed by a median 0.013 eV (1%). But three of those searches ended with another path or site, and had values up to fourfold, or 1.5 eV, apart. RPBE has no dispersion term, so can put a state that dispersion binds, as it does a large adsorbed molecule, far too high. The methods' agreement is therefore also counted without it."}], "members": [{"member": "Si(100)-(2×1), with one H on each dimer atom", "r²SCAN+rVV10": 2.24, "CCSD(T) on a cluster": 2.61, "HSE06-D3(BJ)": 2.24, "rev-vdW-DF2": 2.14, "RPBE": 2.75, "ωB97M-V on a cluster": 2.55}, {"member": "amorphous SiO₂ with 4.1 OH per nm²", "note": "It lies at whichever site of one amorphous patch its own search chose, so a difference from another member can be that of their sites.", "r²SCAN+rVV10": 1.86, "CCSD(T) on a cluster": 2.1, "HSE06-D3(BJ)": 1.94, "rev-vdW-DF2": 1.81, "RPBE": 2.14, "ωB97M-V on a cluster": 2.0}, {"member": "hydroxylated monoclinic HfO₂(-111), with 2.3 terminal OH and 2.3 bridging OH per nm²", "r²SCAN+rVV10": 0.91, "HSE06-D3(BJ)": 0.87, "rev-vdW-DF2": 0.9, "RPBE": 1.27}, {"member": "hydroxylated α-Al₂O₃(0001), with 15.3 bridging OH per nm²", "r²SCAN+rVV10": 1.53, "HSE06-D3(BJ)": 1.49, "rev-vdW-DF2": 1.46, "RPBE": 2.32}, {"member": "α-cristobalite SiO₂(101) with 4.9 single silanols per nm²", "r²SCAN+rVV10": 1.8, "CCSD(T) on a cluster": 1.94, "HSE06-D3(BJ)": 1.79, "rev-vdW-DF2": 1.73, "RPBE": 2.0, "ωB97M-V on a cluster": 1.84}, {"member": "β-Si₃N₄(0001) with 6.0 NH₂ and 6.0 NH per nm²", "note": "Its own record lists a doubt. One of its bonds parts where no saddle was located, so its value may be too low.", "r²SCAN+rVV10": 1.21, "CCSD(T) on a cluster": 1.3, "HSE06-D3(BJ)": 1.14, "rev-vdW-DF2": 1.15, "RPBE": 1.93, "ωB97M-V on a cluster": 1.23}], "agreement": {"margin": 0.03, "all methods but CCSD(T) on a cluster and RPBE and ωB97M-V on a cluster": {"on_each_member's_sign": {"agree": 6, "disagree": 0}, "on_each_pair's_order": {"agree": 15, "disagree": 0}}, "all methods": {"on_each_member's_sign": {"agree": 6, "disagree": 0}, "on_each_pair's_order": {"agree": 13, "disagree": 2}}, "HSE06-D3(BJ) against r²SCAN+rVV10": {"on_each_member's_sign": {"agree": 6, "disagree": 0}, "on_each_pair's_order": {"agree": 15, "disagree": 0}, "mean_difference": -0.0133, "mean_absolute_difference_as_percent_of_the_mean_size": 2.5, "mean_absolute_difference_in_changes_between_members_as_percent_of_their_mean_size": 10.1}, "rev-vdW-DF2 against r²SCAN+rVV10": {"on_each_member's_sign": {"agree": 6, "disagree": 0}, "on_each_pair's_order": {"agree": 15, "disagree": 0}, "mean_difference": -0.06, "mean_absolute_difference_as_percent_of_the_mean_size": 3.8, "mean_absolute_difference_in_changes_between_members_as_percent_of_their_mean_size": 5.9}, "RPBE against r²SCAN+rVV10": {"on_each_member's_sign": {"agree": 6, "disagree": 0}, "on_each_pair's_order": {"agree": 13, "disagree": 2}, "mean_difference": 0.477, "mean_absolute_difference_as_percent_of_the_mean_size": 29.9, "mean_absolute_difference_in_changes_between_members_as_percent_of_their_mean_size": 49.8}, "CCSD(T) on a cluster against r²SCAN+rVV10": {"on_each_member's_sign": {"agree": 4, "disagree": 0}, "on_each_pair's_order": {"agree": 6, "disagree": 0}, "mean_difference": 0.21, "mean_absolute_difference_as_percent_of_the_mean_size": 11.8, "mean_absolute_difference_in_changes_between_members_as_percent_of_their_mean_size": 29.8}, "ωB97M-V on a cluster against r²SCAN+rVV10": {"on_each_member's_sign": {"agree": 4, "disagree": 0}, "on_each_pair's_order": {"agree": 6, "disagree": 0}, "mean_difference": 0.127, "mean_absolute_difference_as_percent_of_the_mean_size": 7.2, "mean_absolute_difference_in_changes_between_members_as_percent_of_their_mean_size": 30.8}}}, {"quantity": "the saddle's energy from the gas, in eV", "methods_and_checks": [{"for": ["Si(100)-(2×1), with one H on each dimer atom"], "about": "Plane-wave PAW DFT on slabs in VASP 6.6.1, with no zero-point terms. A learned potential proposed the structures, r²SCAN+rVV10 converged them, and any other method is a single point on those. This sort of step hasn't been checked against measurements. Where 17 of our saddles' energies from the gas were set against experiments, mostly for small molecules on silicon and metals, r²SCAN+rVV10 was off by 0.38 eV on average (70% of their mean size), and too low in 16. On the same structures the error was 0.30 eV (55%) in rev-vdW-DF2, 0.28 eV (51%) in RPBE. These checks, and any counts of repeated searches, are from calculations in our DFT code, another code. On our DFT code's structures for 81 cases, VASP's barriers and energies differed from that code's by a mean 0.016 eV in r²SCAN+rVV10 (1.4% of their mean size), by 0.009 eV or less in HSE06-D3(BJ) and RPBE (under 1%), and by 0.031 eV in rev-vdW-DF2 (3%). In the 38 quickest of 64 cases that were repeated whole, r²SCAN+rVV10's values differed by a median 0.013 eV (1%). But three of those searches ended with another path or site, and had values up to fourfold, or 1.5 eV, apart. RPBE has no dispersion term, so can put a state that dispersion binds, as it does a large adsorbed molecule, far too high. The methods' agreement is therefore also counted without it. A value “on a cluster” is a hybrid's on the slab, corrected to the named method on a cluster that is cut from it, and so isn't independent of that hybrid's."}, {"for": ["amorphous SiO₂ with 4.1 OH per nm²", "α-cristobalite SiO₂(101) with 4.9 single silanols per nm²", "β-Si₃N₄(0001) with 6.0 NH₂ and 6.0 NH per nm²"], "about": "Plane-wave PAW DFT on slabs in VASP 6.6.1, with no zero-point terms. A learned potential proposed the structures, r²SCAN+rVV10 converged them, and any other method is a single point on those. This sort of step missed our check against measurements. Against 4 measured apparent activation energies, of silanes with silica's OH and of water with Al–CH₃, with zero-point terms added, r²SCAN+rVV10 was off by 0.27 eV on average (31% of their mean size), and too low in 2. On the same structures the error was 0.26 eV (30%) in HSE06-D3(BJ), 0.28 eV (33%) in rev-vdW-DF2, 0.48 eV (56%) in RPBE. Of 5 differences over 0.3 eV between those cases, r²SCAN+rVV10 had the right sign in 3, and was off by 0.45 eV (55%) on average. One reference was measured in supercritical CO₂, and one is our slope through two measured rates. No barrier of a metal precursor, or on a nitride, was checked. As a rough test of energies, one molecule's ligand exchanges in r²SCAN+rVV10 released this share of a whole cycle's measured heat, which includes the film's condensation: 72% for Al₂O₃. These checks, and any counts of repeated searches, are from calculations in our DFT code, another code. On our DFT code's structures for 81 cases, VASP's barriers and energies differed from that code's by a mean 0.016 eV in r²SCAN+rVV10 (1.4% of their mean size), by 0.009 eV or less in HSE06-D3(BJ) and RPBE (under 1%), and by 0.031 eV in rev-vdW-DF2 (3%). In the 38 quickest of 64 cases that were repeated whole, r²SCAN+rVV10's values differed by a median 0.013 eV (1%). But three of those searches ended with another path or site, and had values up to fourfold, or 1.5 eV, apart. RPBE has no dispersion term, so can put a state that dispersion binds, as it does a large adsorbed molecule, far too high. The methods' agreement is therefore also counted without it. A value “on a cluster” is a hybrid's on the slab, corrected to the named method on a cluster that is cut from it, and so isn't independent of that hybrid's."}, {"for": ["hydroxylated monoclinic HfO₂(-111), with 2.3 terminal OH and 2.3 bridging OH per nm²", "hydroxylated α-Al₂O₃(0001), with 15.3 bridging OH per nm²"], "about": "Plane-wave PAW DFT on slabs in VASP 6.6.1, with no zero-point terms. A learned potential proposed the structures, r²SCAN+rVV10 converged them, and any other method is a single point on those. This sort of step missed our check against measurements. Against 4 measured apparent activation energies, of silanes with silica's OH and of water with Al–CH₃, with zero-point terms added, r²SCAN+rVV10 was off by 0.27 eV on average (31% of their mean size), and too low in 2. On the same structures the error was 0.26 eV (30%) in HSE06-D3(BJ), 0.28 eV (33%) in rev-vdW-DF2, 0.48 eV (56%) in RPBE. Of 5 differences over 0.3 eV between those cases, r²SCAN+rVV10 had the right sign in 3, and was off by 0.45 eV (55%) on average. One reference was measured in supercritical CO₂, and one is our slope through two measured rates. No barrier of a metal precursor, or on a nitride, was checked. As a rough test of energies, one molecule's ligand exchanges in r²SCAN+rVV10 released this share of a whole cycle's measured heat, which includes the film's condensation: 72% for Al₂O₃. These checks, and any counts of repeated searches, are from calculations in our DFT code, another code. On our DFT code's structures for 81 cases, VASP's barriers and energies differed from that code's by a mean 0.016 eV in r²SCAN+rVV10 (1.4% of their mean size), by 0.009 eV or less in HSE06-D3(BJ) and RPBE (under 1%), and by 0.031 eV in rev-vdW-DF2 (3%). In the 38 quickest of 64 cases that were repeated whole, r²SCAN+rVV10's values differed by a median 0.013 eV (1%). But three of those searches ended with another path or site, and had values up to fourfold, or 1.5 eV, apart. RPBE has no dispersion term, so can put a state that dispersion binds, as it does a large adsorbed molecule, far too high. The methods' agreement is therefore also counted without it."}], "members": [{"member": "Si(100)-(2×1), with one H on each dimer atom", "r²SCAN+rVV10": 1.79, "CCSD(T) on a cluster": 2.0, "HSE06-D3(BJ)": 1.57, "rev-vdW-DF2": 1.63, "RPBE": 2.75, "ωB97M-V on a cluster": 1.92}, {"member": "amorphous SiO₂ with 4.1 OH per nm²", "note": "It lies at whichever site of one amorphous patch its own search chose, so a difference from another member can be that of their sites.", "r²SCAN+rVV10": 1.19, "CCSD(T) on a cluster": 1.27, "HSE06-D3(BJ)": 1.09, "rev-vdW-DF2": 1.12, "RPBE": 2.14, "ωB97M-V on a cluster": 1.17}, {"member": "hydroxylated monoclinic HfO₂(-111), with 2.3 terminal OH and 2.3 bridging OH per nm²", "r²SCAN+rVV10": 0.03, "HSE06-D3(BJ)": -0.18, "rev-vdW-DF2": 0.14, "RPBE": 1.27}, {"member": "hydroxylated α-Al₂O₃(0001), with 15.3 bridging OH per nm²", "r²SCAN+rVV10": 0.99, "HSE06-D3(BJ)": 0.79, "rev-vdW-DF2": 0.96, "RPBE": 2.32}, {"member": "α-cristobalite SiO₂(101) with 4.9 single silanols per nm²", "r²SCAN+rVV10": 1.31, "CCSD(T) on a cluster": 1.37, "HSE06-D3(BJ)": 1.19, "rev-vdW-DF2": 1.26, "RPBE": 2.0, "ωB97M-V on a cluster": 1.26}, {"member": "β-Si₃N₄(0001) with 6.0 NH₂ and 6.0 NH per nm²", "note": "Only a part of the step has a saddle."}], "agreement": {"margin": 0.03, "all methods but CCSD(T) on a cluster and RPBE and ωB97M-V on a cluster": {"on_each_member's_sign": {"agree": 4, "disagree": 1}, "on_each_pair's_order": {"agree": 10, "disagree": 0}}, "all methods": {"on_each_member's_sign": {"agree": 4, "disagree": 1}, "on_each_pair's_order": {"agree": 7, "disagree": 3}}, "HSE06-D3(BJ) against r²SCAN+rVV10": {"on_each_member's_sign": {"agree": 4, "disagree": 0, "too_close_to_tell": 1}, "on_each_pair's_order": {"agree": 10, "disagree": 0}, "mean_difference": -0.17, "mean_absolute_difference_as_percent_of_the_mean_size": 16.0, "mean_absolute_difference_in_changes_between_members_as_percent_of_their_mean_size": 8.6}, "rev-vdW-DF2 against r²SCAN+rVV10": {"on_each_member's_sign": {"agree": 4, "disagree": 0, "too_close_to_tell": 1}, "on_each_pair's_order": {"agree": 10, "disagree": 0}, "mean_difference": -0.04, "mean_absolute_difference_as_percent_of_the_mean_size": 7.9, "mean_absolute_difference_in_changes_between_members_as_percent_of_their_mean_size": 15.1}, "RPBE against r²SCAN+rVV10": {"on_each_member's_sign": {"agree": 4, "disagree": 0, "too_close_to_tell": 1}, "on_each_pair's_order": {"agree": 7, "disagree": 3}, "mean_difference": 1.03, "mean_absolute_difference_as_percent_of_the_mean_size": 97.4, "mean_absolute_difference_in_changes_between_members_as_percent_of_their_mean_size": 40.9}, "CCSD(T) on a cluster against r²SCAN+rVV10": {"on_each_member's_sign": {"agree": 3, "disagree": 0}, "on_each_pair's_order": {"agree": 3, "disagree": 0}, "mean_difference": 0.117, "mean_absolute_difference_as_percent_of_the_mean_size": 8.2, "mean_absolute_difference_in_changes_between_members_as_percent_of_their_mean_size": 25.0}, "ωB97M-V on a cluster against r²SCAN+rVV10": {"on_each_member's_sign": {"agree": 3, "disagree": 0}, "on_each_pair's_order": {"agree": 3, "disagree": 0}, "mean_difference": 0.02, "mean_absolute_difference_as_percent_of_the_mean_size": 4.7, "mean_absolute_difference_in_changes_between_members_as_percent_of_their_mean_size": 30.0}}}, {"quantity": "the adsorption energy, in eV", "methods_and_checks": [{"for": ["Si(100)-(2×1), with one H on each dimer atom"], "about": "Plane-wave PAW DFT on slabs in VASP 6.6.1, with no zero-point terms. A learned potential proposed the structures, r²SCAN+rVV10 converged them, and any other method is a single point on those. This sort of step hasn't been checked against measurements. Where 17 of our saddles' energies from the gas were set against experiments, mostly for small molecules on silicon and metals, r²SCAN+rVV10 was off by 0.38 eV on average (70% of their mean size), and too low in 16. On the same structures the error was 0.30 eV (55%) in rev-vdW-DF2, 0.28 eV (51%) in RPBE. These checks, and any counts of repeated searches, are from calculations in our DFT code, another code. On our DFT code's structures for 81 cases, VASP's barriers and energies differed from that code's by a mean 0.016 eV in r²SCAN+rVV10 (1.4% of their mean size), by 0.009 eV or less in HSE06-D3(BJ) and RPBE (under 1%), and by 0.031 eV in rev-vdW-DF2 (3%). In the 38 quickest of 64 cases that were repeated whole, r²SCAN+rVV10's values differed by a median 0.013 eV (1%). But three of those searches ended with another path or site, and had values up to fourfold, or 1.5 eV, apart. RPBE has no dispersion term, so can put a state that dispersion binds, as it does a large adsorbed molecule, far too high. The methods' agreement is therefore also counted without it. A value “on a cluster” is a hybrid's on the slab, corrected to the named method on a cluster that is cut from it, and so isn't independent of that hybrid's."}, {"for": ["amorphous SiO₂ with 4.1 OH per nm²", "α-cristobalite SiO₂(101) with 4.9 single silanols per nm²", "β-Si₃N₄(0001) with 6.0 NH₂ and 6.0 NH per nm²"], "about": "Plane-wave PAW DFT on slabs in VASP 6.6.1, with no zero-point terms. A learned potential proposed the structures, r²SCAN+rVV10 converged them, and any other method is a single point on those. This sort of step missed our check against measurements. Against 4 measured apparent activation energies, of silanes with silica's OH and of water with Al–CH₃, with zero-point terms added, r²SCAN+rVV10 was off by 0.27 eV on average (31% of their mean size), and too low in 2. On the same structures the error was 0.26 eV (30%) in HSE06-D3(BJ), 0.28 eV (33%) in rev-vdW-DF2, 0.48 eV (56%) in RPBE. Of 5 differences over 0.3 eV between those cases, r²SCAN+rVV10 had the right sign in 3, and was off by 0.45 eV (55%) on average. One reference was measured in supercritical CO₂, and one is our slope through two measured rates. No barrier of a metal precursor, or on a nitride, was checked. As a rough test of energies, one molecule's ligand exchanges in r²SCAN+rVV10 released this share of a whole cycle's measured heat, which includes the film's condensation: 72% for Al₂O₃. These checks, and any counts of repeated searches, are from calculations in our DFT code, another code. On our DFT code's structures for 81 cases, VASP's barriers and energies differed from that code's by a mean 0.016 eV in r²SCAN+rVV10 (1.4% of their mean size), by 0.009 eV or less in HSE06-D3(BJ) and RPBE (under 1%), and by 0.031 eV in rev-vdW-DF2 (3%). In the 38 quickest of 64 cases that were repeated whole, r²SCAN+rVV10's values differed by a median 0.013 eV (1%). But three of those searches ended with another path or site, and had values up to fourfold, or 1.5 eV, apart. RPBE has no dispersion term, so can put a state that dispersion binds, as it does a large adsorbed molecule, far too high. The methods' agreement is therefore also counted without it. A value “on a cluster” is a hybrid's on the slab, corrected to the named method on a cluster that is cut from it, and so isn't independent of that hybrid's."}, {"for": ["hydroxylated monoclinic HfO₂(-111), with 2.3 terminal OH and 2.3 bridging OH per nm²", "hydroxylated α-Al₂O₃(0001), with 15.3 bridging OH per nm²"], "about": "Plane-wave PAW DFT on slabs in VASP 6.6.1, with no zero-point terms. A learned potential proposed the structures, r²SCAN+rVV10 converged them, and any other method is a single point on those. This sort of step missed our check against measurements. Against 4 measured apparent activation energies, of silanes with silica's OH and of water with Al–CH₃, with zero-point terms added, r²SCAN+rVV10 was off by 0.27 eV on average (31% of their mean size), and too low in 2. On the same structures the error was 0.26 eV (30%) in HSE06-D3(BJ), 0.28 eV (33%) in rev-vdW-DF2, 0.48 eV (56%) in RPBE. Of 5 differences over 0.3 eV between those cases, r²SCAN+rVV10 had the right sign in 3, and was off by 0.45 eV (55%) on average. One reference was measured in supercritical CO₂, and one is our slope through two measured rates. No barrier of a metal precursor, or on a nitride, was checked. As a rough test of energies, one molecule's ligand exchanges in r²SCAN+rVV10 released this share of a whole cycle's measured heat, which includes the film's condensation: 72% for Al₂O₃. These checks, and any counts of repeated searches, are from calculations in our DFT code, another code. On our DFT code's structures for 81 cases, VASP's barriers and energies differed from that code's by a mean 0.016 eV in r²SCAN+rVV10 (1.4% of their mean size), by 0.009 eV or less in HSE06-D3(BJ) and RPBE (under 1%), and by 0.031 eV in rev-vdW-DF2 (3%). In the 38 quickest of 64 cases that were repeated whole, r²SCAN+rVV10's values differed by a median 0.013 eV (1%). But three of those searches ended with another path or site, and had values up to fourfold, or 1.5 eV, apart. RPBE has no dispersion term, so can put a state that dispersion binds, as it does a large adsorbed molecule, far too high. The methods' agreement is therefore also counted without it."}], "members": [{"member": "Si(100)-(2×1), with one H on each dimer atom", "r²SCAN+rVV10": -0.45, "CCSD(T) on a cluster": -0.61, "HSE06-D3(BJ)": -0.67, "rev-vdW-DF2": -0.51, "RPBE": 0.43, "ωB97M-V on a cluster": -0.63}, {"member": "amorphous SiO₂ with 4.1 OH per nm²", "note": "It lies at whichever site of one amorphous patch its own search chose, so a difference from another member can be that of their sites.", "r²SCAN+rVV10": -0.67, "CCSD(T) on a cluster": -0.83, "HSE06-D3(BJ)": -0.85, "rev-vdW-DF2": -0.69, "RPBE": 0.44, "ωB97M-V on a cluster": -0.83}, {"member": "hydroxylated monoclinic HfO₂(-111), with 2.3 terminal OH and 2.3 bridging OH per nm²", "r²SCAN+rVV10": -0.88, "HSE06-D3(BJ)": -1.05, "rev-vdW-DF2": -0.76, "RPBE": 0.3}, {"member": "hydroxylated α-Al₂O₃(0001), with 15.3 bridging OH per nm²", "r²SCAN+rVV10": -0.54, "HSE06-D3(BJ)": -0.71, "rev-vdW-DF2": -0.5, "RPBE": 0.38}, {"member": "α-cristobalite SiO₂(101) with 4.9 single silanols per nm²", "r²SCAN+rVV10": -0.49, "CCSD(T) on a cluster": -0.57, "HSE06-D3(BJ)": -0.6, "rev-vdW-DF2": -0.47, "RPBE": 0.33, "ωB97M-V on a cluster": -0.58}, {"member": "β-Si₃N₄(0001) with 6.0 NH₂ and 6.0 NH per nm²", "note": "Its own record lists a doubt.", "r²SCAN+rVV10": -0.47, "CCSD(T) on a cluster": -0.58, "HSE06-D3(BJ)": -0.6, "rev-vdW-DF2": -0.42, "RPBE": 0.44, "ωB97M-V on a cluster": -0.58}], "agreement": {"margin": 0.03, "all methods but CCSD(T) on a cluster and RPBE and ωB97M-V on a cluster": {"on_each_member's_sign": {"agree": 6, "disagree": 0}, "on_each_pair's_order": {"agree": 10, "disagree": 1, "too_close_to_tell": 4}}, "all methods": {"on_each_member's_sign": {"agree": 0, "disagree": 6}, "on_each_pair's_order": {"agree": 5, "disagree": 4, "too_close_to_tell": 6}}, "HSE06-D3(BJ) against r²SCAN+rVV10": {"on_each_member's_sign": {"agree": 6, "disagree": 0}, "on_each_pair's_order": {"agree": 12, "disagree": 1, "too_close_to_tell": 2}, "mean_difference": -0.163, "mean_absolute_difference_as_percent_of_the_mean_size": 28.0, "mean_absolute_difference_in_changes_between_members_as_percent_of_their_mean_size": 25.0}, "rev-vdW-DF2 against r²SCAN+rVV10": {"on_each_member's_sign": {"agree": 6, "disagree": 0}, "on_each_pair's_order": {"agree": 10, "disagree": 1, "too_close_to_tell": 4}, "mean_difference": 0.025, "mean_absolute_difference_as_percent_of_the_mean_size": 8.9, "mean_absolute_difference_in_changes_between_members_as_percent_of_their_mean_size": 40.4}, "RPBE against r²SCAN+rVV10": {"on_each_member's_sign": {"agree": 0, "disagree": 6}, "on_each_pair's_order": {"agree": 7, "disagree": 3, "too_close_to_tell": 5}, "mean_difference": 0.97, "mean_absolute_difference_as_percent_of_the_mean_size": 166.3, "mean_absolute_difference_in_changes_between_members_as_percent_of_their_mean_size": 89.3}, "CCSD(T) on a cluster against r²SCAN+rVV10": {"on_each_member's_sign": {"agree": 4, "disagree": 0}, "on_each_pair's_order": {"agree": 3, "disagree": 1, "too_close_to_tell": 2}, "mean_difference": -0.127, "mean_absolute_difference_as_percent_of_the_mean_size": 24.5, "mean_absolute_difference_in_changes_between_members_as_percent_of_their_mean_size": 42.6}, "ωB97M-V on a cluster against r²SCAN+rVV10": {"on_each_member's_sign": {"agree": 4, "disagree": 0}, "on_each_pair's_order": {"agree": 3, "disagree": 1, "too_close_to_tell": 2}, "mean_difference": -0.135, "mean_absolute_difference_as_percent_of_the_mean_size": 26.0, "mean_absolute_difference_in_changes_between_members_as_percent_of_their_mean_size": 47.1}}}, {"quantity": "the reaction energy, in eV", "methods_and_checks": [{"for": ["Si(100)-(2×1), with one H on each dimer atom"], "about": "Plane-wave PAW DFT on slabs in VASP 6.6.1, with no zero-point terms. A learned potential proposed the structures, r²SCAN+rVV10 converged them, and any other method is a single point on those. This sort of step hasn't been checked against measurements. Where 17 of our saddles' energies from the gas were set against experiments, mostly for small molecules on silicon and metals, r²SCAN+rVV10 was off by 0.38 eV on average (70% of their mean size), and too low in 16. On the same structures the error was 0.30 eV (55%) in rev-vdW-DF2, 0.28 eV (51%) in RPBE. These checks, and any counts of repeated searches, are from calculations in our DFT code, another code. On our DFT code's structures for 81 cases, VASP's barriers and energies differed from that code's by a mean 0.016 eV in r²SCAN+rVV10 (1.4% of their mean size), by 0.009 eV or less in HSE06-D3(BJ) and RPBE (under 1%), and by 0.031 eV in rev-vdW-DF2 (3%). In the 38 quickest of 64 cases that were repeated whole, r²SCAN+rVV10's values differed by a median 0.013 eV (1%). But three of those searches ended with another path or site, and had values up to fourfold, or 1.5 eV, apart. RPBE has no dispersion term, so can put a state that dispersion binds, as it does a large adsorbed molecule, far too high. The methods' agreement is therefore also counted without it. A value “on a cluster” is a hybrid's on the slab, corrected to the named method on a cluster that is cut from it, and so isn't independent of that hybrid's."}, {"for": ["amorphous SiO₂ with 4.1 OH per nm²", "α-cristobalite SiO₂(101) with 4.9 single silanols per nm²", "β-Si₃N₄(0001) with 6.0 NH₂ and 6.0 NH per nm²"], "about": "Plane-wave PAW DFT on slabs in VASP 6.6.1, with no zero-point terms. A learned potential proposed the structures, r²SCAN+rVV10 converged them, and any other method is a single point on those. This sort of step missed our check against measurements. Against 4 measured apparent activation energies, of silanes with silica's OH and of water with Al–CH₃, with zero-point terms added, r²SCAN+rVV10 was off by 0.27 eV on average (31% of their mean size), and too low in 2. On the same structures the error was 0.26 eV (30%) in HSE06-D3(BJ), 0.28 eV (33%) in rev-vdW-DF2, 0.48 eV (56%) in RPBE. Of 5 differences over 0.3 eV between those cases, r²SCAN+rVV10 had the right sign in 3, and was off by 0.45 eV (55%) on average. One reference was measured in supercritical CO₂, and one is our slope through two measured rates. No barrier of a metal precursor, or on a nitride, was checked. As a rough test of energies, one molecule's ligand exchanges in r²SCAN+rVV10 released this share of a whole cycle's measured heat, which includes the film's condensation: 72% for Al₂O₃. These checks, and any counts of repeated searches, are from calculations in our DFT code, another code. On our DFT code's structures for 81 cases, VASP's barriers and energies differed from that code's by a mean 0.016 eV in r²SCAN+rVV10 (1.4% of their mean size), by 0.009 eV or less in HSE06-D3(BJ) and RPBE (under 1%), and by 0.031 eV in rev-vdW-DF2 (3%). In the 38 quickest of 64 cases that were repeated whole, r²SCAN+rVV10's values differed by a median 0.013 eV (1%). But three of those searches ended with another path or site, and had values up to fourfold, or 1.5 eV, apart. RPBE has no dispersion term, so can put a state that dispersion binds, as it does a large adsorbed molecule, far too high. The methods' agreement is therefore also counted without it. A value “on a cluster” is a hybrid's on the slab, corrected to the named method on a cluster that is cut from it, and so isn't independent of that hybrid's."}, {"for": ["hydroxylated monoclinic HfO₂(-111), with 2.3 terminal OH and 2.3 bridging OH per nm²", "hydroxylated α-Al₂O₃(0001), with 15.3 bridging OH per nm²"], "about": "Plane-wave PAW DFT on slabs in VASP 6.6.1, with no zero-point terms. A learned potential proposed the structures, r²SCAN+rVV10 converged them, and any other method is a single point on those. This sort of step missed our check against measurements. Against 4 measured apparent activation energies, of silanes with silica's OH and of water with Al–CH₃, with zero-point terms added, r²SCAN+rVV10 was off by 0.27 eV on average (31% of their mean size), and too low in 2. On the same structures the error was 0.26 eV (30%) in HSE06-D3(BJ), 0.28 eV (33%) in rev-vdW-DF2, 0.48 eV (56%) in RPBE. Of 5 differences over 0.3 eV between those cases, r²SCAN+rVV10 had the right sign in 3, and was off by 0.45 eV (55%) on average. One reference was measured in supercritical CO₂, and one is our slope through two measured rates. No barrier of a metal precursor, or on a nitride, was checked. As a rough test of energies, one molecule's ligand exchanges in r²SCAN+rVV10 released this share of a whole cycle's measured heat, which includes the film's condensation: 72% for Al₂O₃. These checks, and any counts of repeated searches, are from calculations in our DFT code, another code. On our DFT code's structures for 81 cases, VASP's barriers and energies differed from that code's by a mean 0.016 eV in r²SCAN+rVV10 (1.4% of their mean size), by 0.009 eV or less in HSE06-D3(BJ) and RPBE (under 1%), and by 0.031 eV in rev-vdW-DF2 (3%). In the 38 quickest of 64 cases that were repeated whole, r²SCAN+rVV10's values differed by a median 0.013 eV (1%). But three of those searches ended with another path or site, and had values up to fourfold, or 1.5 eV, apart. RPBE has no dispersion term, so can put a state that dispersion binds, as it does a large adsorbed molecule, far too high. The methods' agreement is therefore also counted without it."}], "members": [{"member": "Si(100)-(2×1), with one H on each dimer atom", "r²SCAN+rVV10": -0.38, "CCSD(T) on a cluster": -0.55, "HSE06-D3(BJ)": -0.54, "rev-vdW-DF2": -0.44, "RPBE": 0.09, "ωB97M-V on a cluster": -0.52}, {"member": "amorphous SiO₂ with 4.1 OH per nm²", "note": "It lies at whichever site of one amorphous patch its own search chose, so a difference from another member can be that of their sites.", "r²SCAN+rVV10": -1.08, "CCSD(T) on a cluster": -1.34, "HSE06-D3(BJ)": -1.12, "rev-vdW-DF2": -1.07, "RPBE": -0.51, "ωB97M-V on a cluster": -1.33}, {"member": "hydroxylated monoclinic HfO₂(-111), with 2.3 terminal OH and 2.3 bridging OH per nm²", "r²SCAN+rVV10": -1.39, "HSE06-D3(BJ)": -1.4, "rev-vdW-DF2": -1.23, "RPBE": -0.42}, {"member": "hydroxylated α-Al₂O₃(0001), with 15.3 bridging OH per nm²", "r²SCAN+rVV10": -1.17, "HSE06-D3(BJ)": -1.22, "rev-vdW-DF2": -1.11, "RPBE": -0.27}, {"member": "α-cristobalite SiO₂(101) with 4.9 single silanols per nm²", "note": "In RPBE another of its products lies lower.", "r²SCAN+rVV10": -1.01, "HSE06-D3(BJ)": -1.01, "rev-vdW-DF2": -0.96, "RPBE": -0.49}, {"member": "β-Si₃N₄(0001) with 6.0 NH₂ and 6.0 NH per nm²", "note": "Its own record lists a doubt.", "r²SCAN+rVV10": -0.7, "HSE06-D3(BJ)": -0.75, "rev-vdW-DF2": -0.68, "RPBE": -0.2}], "agreement": {"margin": 0.03, "all methods but CCSD(T) on a cluster and RPBE and ωB97M-V on a cluster": {"on_each_member's_sign": {"agree": 6, "disagree": 0}, "on_each_pair's_order": {"agree": 15, "disagree": 0}}, "all methods": {"on_each_member's_sign": {"agree": 5, "disagree": 1}, "on_each_pair's_order": {"agree": 10, "disagree": 4, "too_close_to_tell": 1}}, "HSE06-D3(BJ) against r²SCAN+rVV10": {"on_each_member's_sign": {"agree": 6, "disagree": 0}, "on_each_pair's_order": {"agree": 15, "disagree": 0}, "mean_difference": -0.0517, "mean_absolute_difference_as_percent_of_the_mean_size": 5.4, "mean_absolute_difference_in_changes_between_members_as_percent_of_their_mean_size": 14.2}, "rev-vdW-DF2 against r²SCAN+rVV10": {"on_each_member's_sign": {"agree": 6, "disagree": 0}, "on_each_pair's_order": {"agree": 15, "disagree": 0}, "mean_difference": 0.04, "mean_absolute_difference_as_percent_of_the_mean_size": 6.3, "mean_absolute_difference_in_changes_between_members_as_percent_of_their_mean_size": 19.6}, "RPBE against r²SCAN+rVV10": {"on_each_member's_sign": {"agree": 5, "disagree": 1}, "on_each_pair's_order": {"agree": 10, "disagree": 4, "too_close_to_tell": 1}, "mean_difference": 0.655, "mean_absolute_difference_as_percent_of_the_mean_size": 68.6, "mean_absolute_difference_in_changes_between_members_as_percent_of_their_mean_size": 57.4}, "CCSD(T) on a cluster against r²SCAN+rVV10": {"on_each_member's_sign": {"agree": 2, "disagree": 0}, "on_each_pair's_order": {"agree": 1, "disagree": 0}, "mean_difference": -0.215, "mean_absolute_difference_as_percent_of_the_mean_size": 29.5, "mean_absolute_difference_in_changes_between_members_as_percent_of_their_mean_size": 12.9}, "ωB97M-V on a cluster against r²SCAN+rVV10": {"on_each_member's_sign": {"agree": 2, "disagree": 0}, "on_each_pair's_order": {"agree": 1, "disagree": 0}, "mean_difference": -0.195, "mean_absolute_difference_as_percent_of_the_mean_size": 26.7, "mean_absolute_difference_in_changes_between_members_as_percent_of_their_mean_size": 15.7}}}]}